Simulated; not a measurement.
{"formula": "MnNi4Pt5", "space_group": "Pmmm", "property": "Bader charges", "method": {"name": "r²SCAN, with Bader's analysis of the density", "program": "our DFT code", "known_error": "In our tests on over 100 crystals, our DFT code's and VASP's mean charges of an element differed by 0.01 e in the median, and by about 0.3 e at most, in perchlorates, where our DFT code's match a calculation with all the electrons."}, "notes": ["Sites are numbered by element in the order of the structure's list, and are given only where an element's atoms differ by 0.05 e or more.", "A Bader charge is not an oxidation state: in a salt it's usually smaller, and in an alloy it also counts how the atoms share the space.", "Our own script averages the atoms' charges, and gives any maximum of the density on a bond between two like atoms of a non-metal or metalloid to those atoms.", "Electrons between the atoms, as in an electride, count as an atom's unless the density has a maximum there.", "The values leave out spin–orbit coupling.", "The remaining notes are on the crystal's structure and ground state.", "r²SCAN can give a metal moments that are too large, or that the real one lacks, and can choose the wrong order."], "caution": "The crystal's structure or ground state is in some doubt; see the notes after the results.", "structure": {"cell": {"a": 2.75, "b": 3.571, "c": 13.681}, "sites": [["Mn", "1a", 0, 0, 0], ["Ni", "2q", 0, 0, 0.2072], ["Ni", "2q", 0, 0, 0.4023], ["Pt", "1h", 0.5, 0.5, 0.5], ["Pt", "2t", 0.5, 0.5, 0.1051], ["Pt", "2t", 0.5, 0.5, 0.303]], "relaxed_in": "r²SCAN", "starting_structure": "a calculated one from the Alexandria database"}, "values": {"mean_charges_e": {"Mn": 1.01, "Ni": 0.42, "Pt": -0.54}, "charges_of_unlike_sites_e": {"Pt1": -0.43, "Pt2": -0.69, "Pt3": -0.44}, "mean_basin_volumes_Å3": {"Mn": 9.7, "Ni": 10.0, "Pt": 17.0}}, "ground_state": {"method": "r²SCAN", "program": "our DFT code", "energy_above_hull_meV_per_atom": 32, "magnetic_order": "ferrimagnetic", "kind_of_order_is_decided_in_this_method": false}, "notes_on_the_results": {"notes": ["The remaining notes are on the crystal's structure and ground state.", "The magnetic order is undecided, since the lowest states are too close to rank with confidence."]}, "run_times": {"this_property": ["Our DFT code, r²SCAN single point with Bader charges (10 atoms, 660 k-points, spin-polarised): 62 s on 16 vCPUs (AMD EPYC)."]}}